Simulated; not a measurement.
{"formula": "Cs3Bi2I6Cl3", "space_group": "P-3m1", "property": "the band gap in LAK, TASK, mTASK or HLE17, semilocal stand-ins for a hybrid", "method": {"name": "a meta-GGA made for gaps, starting from the crystal as relaxed in r²SCAN+rVV10", "program": "VASP 6.6.1", "settings": {"functional": "mTASK"}, "run_in": "mTASK", "in_general": "Each meta-GGA is self-consistent on the ground state's structure and magnetic order, without spin–orbit coupling. Against measured gaps, our mean signed errors for s–p semiconductors and for insulators over 4.5 eV were: TASK +0.1 and −0.5 eV, mTASK +0.4 and +0.5, LAK −0.2 and −2.4, HLE17 −0.3 and −1.7, and r²SCAN −0.6 and −2.5. All were low for oxides with empty d shells, and TASK averaged −0.7 in oxides and fluorides. VASP gives the levels, and our own scripts find the band edges. Any check in GPAW calls Libxc through a wrapper of our own for LAK and HLE17, and makes some of its PAW files afresh.", "caveats": ["With Tl, Pb or Bi, mTASK's gaps lay 1.0 eV over the measured ones on average in our six tests, partly for want of spin–orbit coupling."]}, "notes": ["With Tl, Pb or Bi, mTASK's gaps lay 1.0 eV over the measured ones on average in our six tests, partly for want of spin–orbit coupling."], "structure": {"cell": {"a": 8.231, "c": 9.941}, "sites": [["Cs", "1a", 0, 0, 0], ["Cs", "2d", "1/3", "2/3", 0.3148], ["Bi", "2d", "1/3", "2/3", 0.8353], ["I", "6i", 0.163, 0.837, 0.67], ["Cl", "3e", 0.5, 0, 0]], "relaxed_in": "r²SCAN+rVV10", "starting_structure": "a calculated one, made by putting other elements into a structure from the Materials Project or the Crystallography Open Database and relaxing it with the learned potential PET-OMat"}, "values": {"band_gap_in_mTASK_in_eV": 3.16, "excess_of_the_least_direct_gap_over_the_band_gap_in_mTASK_in_eV": 0.02}, "notes_on_the_results": {"notes": ["Band gap in mTASK, by VASP, on the structure that r²SCAN+rVV10 gave: 3.16 eV, indirect, from a point near k = (0.13, 0, 0) to Γ. At their nearest, the two edges' k-points lie 0.12 Å⁻¹ apart. The least direct gap is 3.18 eV, at Γ. Here k is in the reciprocal axes of the conventional cell.", "Band gap in r²SCAN+rVV10 itself, by our DFT code in the ground state: 2.26 eV, indirect, from a point near k = (0.12, 0.08, 0) to Γ."]}, "run_times": {"this_calculation": ["VASP, mTASK ground state and band-edge search (14 atoms, 18 k-points): 6.7 min on 16 vCPUs (Intel Xeon)."]}}